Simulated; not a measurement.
{"formula": "GdZn3As3", "space_group": "P6_3/mmc", "property": "orbital make-up of the electronic states", "method": {"name": "r²SCAN, with Löwdin's projections of the states", "program": "our DFT code", "known_error": "In our tests on 61 crystals, our DFT code and VASP agreed within 0.05 eV on a centre and 1 point on a share nine times in ten, but another choice of orbitals often changes a share by 10 to 60% of itself, and typically moves a centre by 0.1 eV, or by 0.3 for an early metal's d and 0.7 for a metal's p."}, "notes": ["Our DFT code projects the states on free atoms' orbitals, made orthogonal by Löwdin's method, and our own script averages over energy, so counts and shares are approximate.", "A shell's centre is the mean energy of the middle 80% of its filled states, over all its element's atoms, and its marks are the means around their 10% and 90% points. Its count includes its share of the bonds, so a formally empty shell has one too.", "In our tests against measurement (in arXiv:1505.05245 and arXiv:2007.11150), r²SCAN put the d states of Zn and Cd 1.6 to 3.2 eV too high.", "r²SCAN puts Gd's filled 4f states about 3 eV too high, and its empty ones too low.", "Energies are from the valence-band top, and states are counted down to −12 eV, or −17 for Gd 5d, Zn 3d, As 4s and As 4p. A shell may have gaps between its marks, so its centre is a mean and needn't be a level. Weight in a distant band can pull a mark far out, and the centre too.", "The shares of the highest filled and the lowest empty state are means over any states that are degenerate with them. Those within 0.3 eV can differ, since a flatter band nearby can outweigh that state.", "The rest of the states lies in shells that aren't named, such as most elements' outer s, or in no orbital, as between the atoms. Most metals' empty p shells aren't projected on, so their neighbours' counts and shares take in part of that weight.", "The d shell of Gd is wide enough to take in part of the neighbours' states, so its weight in the filled states can be too high.", "These states are calculated without spin–orbit coupling, which would split Gd 4f.", "The remaining notes are on the crystal's structure and ground state.", "r²SCAN can choose the wrong magnetic order, or give one to a crystal that really has none."], "caution": "The crystal's structure or ground state is in some doubt; see the notes after the results.", "values": {"filled_shells": {"Gd 5d": {"electrons_per_atom": 2.0, "centre_eV": null, "lower_mark_eV": null, "upper_mark_eV": -1.7}, "Gd 4f": {"electrons_per_atom": 7.1, "centre_eV": -5.85, "lower_mark_eV": -5.9, "upper_mark_eV": -5.8}, "Zn 3d": {"electrons_per_atom": 10.0, "centre_eV": -7.54, "lower_mark_eV": -7.8, "upper_mark_eV": -7.0}, "As 4s": {"electrons_per_atom": 1.7, "centre_eV": -11.34, "lower_mark_eV": -12.0, "upper_mark_eV": -7.2}, "As 4p": {"electrons_per_atom": 4.5, "centre_eV": -3.03, "lower_mark_eV": -6.0, "upper_mark_eV": -1.2}}, "shares_within_0.3_eV_of_the_valence_band_top_percent": {"As 4p": 83, "Zn 3d": 6, "Gd 4f": 3, "Gd 5d": 2, "the rest": 6}, "shares_within_0.3_eV_of_the_conduction_band_bottom_percent": {"Gd 5d": 60, "As 4p": 15, "Gd 4f": 8, "As 4s": 2, "Zn 3d": 1, "the rest": 14}, "shares_of_the_highest_filled_state_percent": {"As 4p": 84, "Zn 3d": 6, "Gd 4f": 5, "the rest": 5}, "shares_of_the_lowest_empty_state_percent": {"Gd 5d": 69, "As 4p": 15, "As 4s": 3, "Zn 3d": 1, "the rest": 11}}, "structure": {"cell": {"a": 4.124, "c": 20.44}, "sites": [["Gd", "2a", 0, 0, 0], ["Zn", "2c", "1/3", "2/3", 0.25], ["Zn", "4f", "1/3", "2/3", 0.6285], ["As", "2d", "1/3", "2/3", 0.75], ["As", "4f", "1/3", "2/3", 0.0848]], "relaxed_in": "r²SCAN", "starting_structure": "a calculated one, made by putting other elements into a structure from the Materials Project or the Crystallography Open Database and relaxing it with the learned potential PET-OMat"}, "ground_state": {"method": "r²SCAN", "program": "our DFT code", "energy_above_hull_meV_per_atom": 0, "magnetic_order": "antiferromagnetic"}, "notes_on_the_results": {"notes": ["Part of Gd 5d lies far down, among the s bands, which pull its lower mark down to −10.7 eV, and can pull its centre too, which comes out at −3.89 eV, so neither is given as a value.", "The remaining notes are on the crystal's structure and ground state.", "In r²SCAN, a gap as narrow as this crystal's is often half the real one, or less."]}, "run_times": {"this_property": ["Our DFT code, r²SCAN single point with density of states (28 atoms, 84 k-points, 336-point k-mesh for the density of states, spin-polarised): 3.6 min on 16 vCPUs (Intel Xeon)."]}}